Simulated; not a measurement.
{"formula": "KU(BO3)2", "space_group": "R-3", "property": "effective masses", "method": {"name": "r²SCAN+U without spin–orbit coupling or phonons, as the bare bands' conductivity masses, averaged over each edge's carriers at 300 K", "program": "The DFT code and BoltzTraP2 26.3.1"}, "notes": ["A carrier's mass is the harmonic mean over directions.", "The distance to the next band is the least at one k-point, among the states within 0.1 eV of the edge.", "A density-of-states mass is that of one band with both spins which would hold as many carriers.", "The moments are held in their order, which a real crystal may have lost at 300 K. Another order, even of nearly the same energy, can halve or double a heavy mass.", "Values are capped at 50 mₑ. A heavier mass is only rough, and the interpolation's noise can make it far too light.", "These masses can depend strongly on the U, and with the same U two codes differed by a quarter in one of our tests. Real carriers in such a crystal may hop as small polarons, which are left out.", "In reality an actinide's 5f bands are much changed by spin–orbit coupling and by correlation, which are left out, so the figures for any edge that is made of them are only a rough guide.", "Coordinates of k are in the reciprocal axes of the conventional cell.", "The remaining notes are on the crystal's structure and ground state.", "The ground state's moments on uranium are the spins alone, without the orbital moments that spin–orbit coupling brings. The real moments on uranium, and their order, may be quite different, or they may vanish.", "In our tests on UO₂, CeO₂ and CeF₃, the gap in r²SCAN+U was about 1 to 3 eV too narrow (against the measured gaps in Chen and Kaltsoyannis, J. Phys. Chem. C 126, 11426, 2022; Lukens et al., Chemical Science, 2023; and Itoh et al., Journal of Luminescence, 2009).", "With spin–orbit coupling a gap in r²SCAN+U is usually too narrow, so it needn't be nearer the real one than the gap without.", "r²SCAN+U can choose the wrong magnetic order, or give one to a crystal that really has none."], "caution": "Some of these results are doubtful; see the notes after them.", "structure": {"cell": {"a": 5.259, "c": 17.588}, "sites": [["K", "3a", 0, 0, 0], ["U", "3b", 0, 0, 0.5], ["B", "6c", 0, 0, 0.237], ["O", "18f", 0.0433, 0.4495, 0.9042]], "relaxed_in": "r²SCAN+U (U = 1 eV on uranium)", "starting_structure": "a calculated one from the Alexandria database"}, "values": {"electron_mass_mₑ": 1.7, "electron_masses_by_direction_mₑ": {"in the ab plane": 1.2, "along c": 6.1}, "electron_density_of_states_mass_mₑ": 1.2, "effective_density_of_conduction_states_at_300_K_per_cm3": 3.3e+19, "conduction_bottom_at": "Γ", "distance_to_the_next_conduction_band_of_its_spin_eV": 0.39, "distance_to_the_conduction_bottom_of_the_other_spin_eV": 0.48, "hole_mass_mₑ": "over 50", "hole_masses_by_direction_mₑ": {"in the ab plane": "over 50", "along c": "over 50"}, "hole_density_of_states_mass_mₑ": 39, "effective_density_of_valence_states_at_300_K_per_cm3": 6.2e+21, "valence_top_at": "zone-boundary point k = (0.5, 0, 0.5)", "distance_to_the_next_valence_band_of_its_spin_eV": 0.78, "distance_to_the_valence_top_of_the_other_spin_eV": 0.83}, "ground_state": {"method": "r²SCAN+U", "program": "dft", "energy_above_hull_meV_per_atom": 27, "magnetic_order": "ferromagnetic", "kind_of_order_is_decided_in_this_method": false}, "notes_on_the_results": {"notes": ["The valence band comes within 0.02 eV of its top at Γ too.", "Holes, whose edge lies at the zone-boundary point k = (0.5, 0, 0.5): 1600 mₑ in the ab plane and 71000 along c, with a harmonic mean of 2400. Their band comes within 0.02 eV of that edge at Γ, where the gap counts as direct. Their density-of-states mass, that of one band with both spins which would hold as many carriers as all their valleys do, is 39.5 mₑ. At the edge's own wavevector, the next band of its spin lies 0.92 eV lower. Among the states within 0.1 eV of the edge, that vertical distance falls to about 0.78 eV. The other spin's edge lies about 0.83 eV lower.", "The remaining notes are on the crystal's structure and ground state.", "The magnetic order is undecided, since the lowest states are too close to rank with confidence.", "The gap depends on the order: in r²SCAN+U and on the same k-points, another state, with opposed spins and no net moment, has a gap that is 0.19 eV wider."], "on_the_method": {"known_error": "We have no test on magnets or on bands as narrow as its holes', whose masses depend strongly on the functional and the U, and whose real carriers often hop as small polarons."}}, "run_times": {"this_property": ["r²SCAN+U single point with band energies, 5 runs (10 atoms, 400 k-points, spin-polarised): from 14 s (bands at 74 k-points) to 23 s (bands at 320 k-points) on 16 vCPUs, summing to 87 s.", "BoltzTraP2, band interpolation and Boltzmann transport (10 atoms, 5 bands, 263 irreducible k-points): 9 s on 4 vCPUs (Intel Xeon).", "Together these used 24 vCPU-minutes."]}}